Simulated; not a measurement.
{"formula": "Mn2FeRh3", "space_group": "P4/mmm", "property": "Bader charges", "method": {"name": "r²SCAN, with Bader's analysis of the density", "program": "our DFT code", "known_error": "In our tests on over 100 crystals, our DFT code's and VASP's mean charges of an element differed by 0.01 e in the median, and by about 0.3 e at most, in perchlorates, where our DFT code's match a calculation with all the electrons."}, "notes": ["Sites are numbered by element in the order of the structure's list, and are given only where an element's atoms differ by 0.05 e or more.", "A Bader charge is not an oxidation state: in a salt it's usually smaller, and in an alloy it also counts how the atoms share the space.", "Our own script averages the atoms' charges, and gives any maximum of the density on a bond between two like atoms of a non-metal or metalloid to those atoms.", "Electrons between the atoms, as in an electride, count as an atom's unless the density has a maximum there.", "The remaining notes are on the crystal's structure and ground state.", "r²SCAN puts the magnetic metals Cr, Fe and Co too low in energy beside many of their compounds, so one that has been made can seem unstable, most of all where that element is among its competing phases.", "r²SCAN can give a metal moments that are too large, or that the real one lacks, and can choose the wrong order.", "r²SCAN's large moments on Mn made several metals' volumes over 5% too large in our tests."], "caution": "The crystal's structure or ground state is in some doubt; see the notes after the results.", "values": {"mean_charges_e": {"Mn": 0.81, "Fe": 0.71, "Rh": -0.77}, "charges_of_unlike_sites_e": {"Rh1": -0.84, "Rh2": -0.74}, "mean_basin_volumes_Å3": {"Mn": 10.5, "Fe": 10.2, "Rh": 17.2}}, "structure": {"cell": {"a": 3.019, "c": 9.082}, "sites": [["Mn", "2g", 0, 0, 0.3341], ["Fe", "1a", 0, 0, 0], ["Rh", "1d", 0.5, 0.5, 0.5], ["Rh", "2h", 0.5, 0.5, 0.1601]], "relaxed_in": "r²SCAN", "starting_structure": "a guess, made by putting other elements into another crystal's structure, and relaxing or resizing it with learned potentials"}, "ground_state": {"method": "r²SCAN", "program": "our DFT code", "energy_above_hull_meV_per_atom": 6, "magnetic_order": "ferromagnetic"}, "notes_on_the_results": {"notes": ["The remaining notes are on the crystal's structure and ground state.", "The ground state leaves out spin–orbit coupling, which is strong on Rh, and can change or remove the moments, and with them the order and any gap."]}, "run_times": {"this_property": ["Our DFT code, r²SCAN single point with Bader charges (6 atoms, 1,024 k-points, spin-polarised): 65 s on 4 vCPUs (AMD EPYC)."]}}